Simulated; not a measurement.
{"formula": "ZrPt6Cd", "space_group": "P4/mmm", "property": "optical response and colour of a metal", "method": {"name": "r²SCAN", "program": "dft", "known_error": "In our tests on 21 metals, its reflectance near 633 nm missed the measured one by 4 percentage points in the median, but by 19 to 28 in copper, TiN and AuAl₂, and in an earlier test by 38 in VN."}, "notes": ["The spectrum is that of independent particles, without local fields or spin–orbit coupling. The free electrons' damping isn't calculated, but taken as 0.1 eV. The transitions between bands are smeared by 0.1 eV, and their lifetimes, which would smooth peaks and dips, are left out.", "A reflectance is a flat surface's at normal incidence, and the colour is that of its mirror reflection in daylight. They and ε are means over polarisations. The film is free-standing and has that mean ε, and the sunlight is AM1.5G. The sphere is far smaller than the wavelength, and a value for a range is a mean over photon energy.", "The lowest plasmon is taken as the first energy at which ε₁ rises through zero with an ε₂ under 2, or under 5 if that zero is sharp. The strongest peak of energy loss can lie far higher. Over 8 eV ε₁ often grazes zero, so the plasmon can be many eV wide, and another zero could have counted. Its energy hasn't been tested against measurement."], "values": {"unscreened_plasma_energy_of_free_electrons_eV": 4.56, "least_unscreened_plasma_energy_over_polarisations_eV": 4.14, "polarisation_of_plasmon_and_onset": "across c", "lowest_plasmon_eV": 23.07, "interband_onset_eV": null, "reflectance_percent": {"450 nm": 67, "550 nm": 61, "633 nm": 59, "650 nm": 58}, "permittivity_at_633_nm": {"ε1": 10, "ε2": 35}, "interband_ε2": {"0.5 eV": 25, "0.75 eV": 34, "1 eV": 35, "1.25 eV": 34, "1.5 eV": 28, "2 eV": 36, "3 eV": 17, "5 eV": 8.7}, "colour_CIELAB": {"L*": 83, "a*": 0, "b*": -4, "C*": 4}, "sunlight_absorbed_by_an_opaque_piece_percent": 39, "daylight_through_a_10_nm_film_percent": 11, "width_of_hyperbolic_range_eV": 0.0, "absorption_of_a_small_sphere_in_water_um2_per_um3": {"400 to 700 nm": 9.0, "700 to 1350 nm": 3.9}, "mean_interband_ε2_from_800_to_2500_nm": 33}, "structure": {"cell": {"a": 4.024, "c": 7.974}, "sites": [["Zr", "1a", 0, 0, 0], ["Pt", "1c", 0.5, 0.5, 0], ["Pt", "1d", 0.5, 0.5, 0.5], ["Pt", "4i", 0, 0.5, 0.2466], ["Cd", "1b", 0, 0, 0.5]], "relaxed_in": "r²SCAN", "starting_structure": "a calculated one from the Alexandria database"}, "ground_state": {"method": "r²SCAN", "program": "dft", "energy_above_hull_meV_per_atom": 0, "magnetic_order": "none"}, "notes_on_the_results": {"notes": ["The free electrons' plasma energy is 4.56 eV (4.8 across c and 4.1 along c). The plasmon is given for light polarised across c, where the crystal conducts best. That polarisation's ε₁ first rises through zero at 0.86 eV, but with an ε₂ of 33 that is too damped to count as a plasmon. The lowest zero that is sharp, or has little loss, is the plasmon at 23.07 eV.", "Up to 8 eV, the mean ε₂ of the transitions between bands has local peaks of 37 at 1.1 eV and 37 at 2.1 eV. For light polarised across c, the ε₂ of the transitions between bands is already over 1 at 0.3 eV, the lowest energy that is looked at, so no onset is given. A clear window, in which it stays under 1 just above the plasmon, is looked for only where the plasmon lies under 5 eV.", "The absorption of a small sphere of it in water has no strong, clear peak between 0.5 and 5 eV, but rises to 63 μm² per μm³ by 5 eV. The sphere's plasmon needs ε₁ near −3.5 and a small ε₂.", "From 7.57 eV to 7.94 eV, ε₁ is negative for one polarisation and positive for another, and that is the widest of several such stretches. But to count as hyperbolic it has to be larger in size than ε₂ in both, and no such range is 0.05 eV wide. Within that stretch it comes nearest at 7.72 eV, where ε is 0.36 + 4.6i across c and −0.94 + 4.9i along c."]}, "run_times": {"this_property": ["r²SCAN single point with independent-particle optics (8 atoms, 486 k-points, 146 bands, k·p interpolation between the k-points): 2.9 min on 4 vCPUs (Intel Xeon)."]}}